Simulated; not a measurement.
{"formula": "NaH2PO2", "space_group": "C2/m", "property": "band gap", "method": {"name": "HSE06, without phonons or spin–orbit coupling, but for the values that name the coupling", "program": "dft"}, "notes": ["HSE06's band edges were sought on its k-mesh, at points where the ground state's bands lie at or near their edges, and where its own levels pointed to a narrower gap. So a place that symmetry doesn't fix is usually taken from those bands, and is only rough.", "Coordinates of k are in the reciprocal axes of the conventional cell."], "caution": "The crystal's structure or ground state is in some doubt; see the notes after the results.", "values": {"band_gap_eV": 6.71, "gap_type": "indirect", "valence_top_at": "Γ", "conduction_bottom_at": "zone-boundary point k = (1, 0, 0)", "least_direct_gap_eV": 6.82, "least_direct_gap_at": "near k = (0.64, 0, 0.03)", "band_gap_with_spin_orbit_eV": 6.71}, "structure": {"cell": {"a": 10.96, "b": 6.567, "c": 5.136, "beta": 114.01}, "sites": [["Na", "4g", 0, 0.2517, 0], ["H", "8j", 0.1553, 0.1689, 0.5261], ["P", "4i", 0.194, 0, 0.7141], ["O", "4i", 0.1107, 0, 0.8859], ["O", "4i", 0.3438, 0, 0.8653]], "relaxed_in": "r²SCAN+rVV10", "starting_structure": "a calculated one from the Alexandria database"}, "ground_state": {"method": "r²SCAN+rVV10", "program": "dft", "energy_above_hull_meV_per_atom": 79, "band_gap_eV": 5.6, "magnetic_order": "none"}, "notes_on_the_results": {"notes": ["Spin–orbit coupling doesn't change the gap in r²SCAN on this structure, and so is taken not to change HSE06's.", "The remaining notes are on the crystal's structure and ground state.", "The crystal's relaxation moved far from the starting structure."], "on_the_method": {"known_error": "In our tests on 19 crystals other than halides to which it gave over 6 eV, HSE06 missed the measured gap, mostly an edge of absorption, by 0.65 eV on average, and was usually too narrow."}}, "run_times": {"this_property": ["HSE06 single point with band energies (12 atoms, 36 k-points, bands at 6 k-points): 7 s on 16 vCPUs (Intel Xeon).", "r²SCAN single point, 2 runs (12 atoms): 10 s (60 k-points) and 16 s (252 k-points) on 4 vCPUs (Intel Xeon).", "r²SCAN single point with band energies (12 atoms, 60 k-points, bands at 115 k-points): 5 s on 16 vCPUs (Intel Xeon).", "r²SCAN single point with band energies, 2 runs (12 atoms, 60 k-points): 5 s (bands at 10 k-points) and 9 s (bands at 37 k-points) on 4 vCPUs (Intel Xeon).", "r²SCAN+SOC single point with band energies (12 atoms, 60 k-points, with a search for the band edges over many further k-points): 6 s on 16 vCPUs (Intel Xeon).", "Together these used 7.5 vCPU-minutes.", "Of these, the runs added for a study of the band edges with spin–orbit coupling (methods run: r²SCAN, r²SCAN+SOC) used 5.6 vCPU-minutes.", "A calculation may also rest on runs that weren't added for it."]}}